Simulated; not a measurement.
{"step": "SiClF3* → SiClF2* + F*", "face": "C54-TiSi₂(131)", "about": "Part of a network of reactions for the thermal atomic layer deposition of TiSi2 on itself. The slab was cut from the crystal at rev-vdW-DF2's lattice (a = 4.805, b = 8.267, c = 8.541 Å), and is 7.5 Å thick, with its lowest 50% of atoms held and Si and Ti outermost. In rev-vdW-DF2 its surface energy is 10% above that of the lowest face that was tried, (111), at chemical potentials midway between those of the film's equilibria with its two neighbouring solids. In rev-vdW-DF2's tests of this slab with Cl, CO and an adatom, a finer k-mesh than the energies' moved an energy of adsorption by up to 0.01 eV (0.8%), a wider cell (where the site was the same) by 0.008 eV (0.5%), and more held layers by 0.01 eV (0.7%), where the percentages are of those energies' mean size. By rev-vdW-DF2's static energies this ending would take up more Si even at the film's Si-poor limit, so a lone fragment here binds to a face that would probably be partly covered. The film is taken to be this form of the crystal, though it may grow in another, or be amorphous.", "method": "Plane-wave PAW DFT in our DFT code. rev-vdW-DF2 made the structures and vibrations, from starts that learned potentials proposed, and r²SCAN+rVV10, optB88-vdW and RPBE are single points on those structures. optB88-vdW is close kin to rev-vdW-DF2, so their agreement shows little, and RPBE has no dispersion, so it binds large fragments too weakly. A star marks what is adsorbed. Each fragment is alone in its cell on a clean face, where a film that grows is crowded and rough. Energies are electronic, with no zero-point energy unless they say so. The slab is Ti24Si48, with its lowest 36 atoms held, in a cell of 1.11 nm² by 25 Å, with a dipole correction. Its k-mesh is 2×2 shifted for structures and 3×3 shifted for energies, which are extrapolated from a Gaussian smearing of 0.2 eV. Each energy had a search for lower electronic states. rev-vdW-DF2's also tested for a magnet, and the other methods have spin only where it found one. Wavenumbers are with the slab held still, so by the reduced mass the stretch of a bond to one of its atoms is too low, by up to about half where that atom is much the lighter. Reactants and products are each at their lowest found, and apart, from runs that aren't among those timed here. For a metal complex that any cycle doses, a whole silane, H2, O2, O3 and N2O, that is only among the forms in which it lands from the gas. Free molecules and solids were relaxed in rev-vdW-DF2 too, in cells and meshes of their own, and each method has one cutoff for them and the slab. Atoms count as bonded within 1.22 times the sum of their covalent radii plus 0.1 Å, and hollows of different stacking aren't told apart.", "search": "The learned potential PET-MAD began 18 scans and 40 guesses with the bonds half made, and refined the lowest, which it also tried at 24 other places. Another learned potential climbed from 32 copies of the lowest tops. DFT tried 3 of the lowest paths, and a lower one may exist. Moves between sites and conformers are taken to be faster than the step. One calculator jumped between all these structures, which is the likely cause of any warning on its trajectory's energy.", "known_errors": ["Against 15 barriers of small molecules on Ru, Rh, Ir and NiAl, derived from measurements (three are those of functionals that match molecular beams, one of them RPBE), the mean absolute error was 0.41 eV (46% of the mean size) in rev-vdW-DF2, 0.50 (55%) in r²SCAN+rVV10, 0.35 (39%) in optB88-vdW and 0.16 (18%) in RPBE. On average rev-vdW-DF2 put the 7 from the gas 0.56 eV (77%) too low, the 5 splittings on the surface 0.29 eV (31%) too low and the 3 recombinations 0.28 eV (22%) too high. In rev-vdW-DF2, 29 differences between them of over 0.2 eV (0.87 on average) were 58% off, and 86% had the right sign. So rev-vdW-DF2 missed our pass mark (0.2 eV and 25%, with differences under 50% off and 85% right in sign). RPBE met it. Trends between faces are barely tested. No measured case had a halogen, a precursor or a large ligand, or was on Mo or a silicide.", "A random 162 steps were searched again on PET-MAD alone, about three times as hard and from another seed. In rev-vdW-DF2 its top was over 0.1 eV lower (about 14% of a typical barrier) in 24, and that much higher in 11. Only 10 of the lower ones were converged saddles that lead to the products, and those were at most 0.5 eV lower.", "As a test of the program alone, VASP made r²SCAN+rVV10 single points on the same structures for 1099 steps of smaller fragments without spin. Its barriers differed from our DFT code's by a mean 0.004 eV (0.6% of their mean size), and by at most 0.03."], "outcome": "The top is a saddle that was converged on DFT's forces, with a negative curvature along its mode. DFT relaxations from its two sides gave the structures before and after it. Those could stop at 0.05 eV/Å, so either may be a shelf and no true minimum. It's the highest point of a path of several stages, not all of which DFT followed. The reactants are still whole on both sides of this saddle, so it only changes how they're bound. A further search went on from there towards the products, and its top lies 0.85 eV lower in rev-vdW-DF2.", "top_above_the_reactants_eV": {"rev-vdW-DF2": 0.25, "r²SCAN+rVV10": 0.26, "optB88-vdW": 0.25, "RPBE": 0.44, "range": "0.19 eV, 63% of their mean size (0.01 eV without RPBE)"}, "top_above_the_free_molecule_eV": {"rev-vdW-DF2": -0.36, "r²SCAN+rVV10": -0.46, "optB88-vdW": -0.44, "RPBE": 0.41, "range": "0.87 eV, 208% of their mean size (0.10 eV without RPBE)", "signs": "differ, but only by RPBE's"}, "reaction_energy_eV": {"rev-vdW-DF2": -1.82, "r²SCAN+rVV10": -1.79, "optB88-vdW": -1.75, "RPBE": -1.51, "range": "0.31 eV, 18% of their mean size (0.07 eV without RPBE)", "signs": "agree"}, "rates": {"about": "By transition-state theory, at kT/h over the highest in free energy of the top and the two sides, with no tunnelling, diffusion or count of equivalent paths. Where two fragments meet, a constant is per site, and is to be multiplied by both coverages. The adsorbate's atoms vibrate harmonically on a rigid slab, with imaginary modes and those under 50 cm⁻¹ raised to that, which understates the entropy of what is loosely bound.", "°C": [200, 300, 400], "forward": {"rev-vdW-DF2_zero_point_change_to_the_top_eV": -0.03, "rev-vdW-DF2_prefactor_over_the_top_at_300_°C_per_s": "1.5e+12", "log10_rate_constant_per_s": {"rev-vdW-DF2": [9.8, 10.3, 10.6], "r²SCAN+rVV10": [9.7, 10.2, 10.5], "optB88-vdW": [9.8, 10.2, 10.5], "RPBE": [7.8, 8.6, 9.1], "range": [2.0, 1.7, 1.5], "range_without_RPBE": [0.1, 0.1, 0.1]}}, "backward": {"rev-vdW-DF2_zero_point_change_to_the_top_eV": 0.03, "rev-vdW-DF2_prefactor_over_the_top_at_300_°C_per_s": "5.1e+12", "log10_rate_constant_per_s": {"rev-vdW-DF2": [-9.7, -5.8, -3.1], "r²SCAN+rVV10": [-9.4, -5.6, -2.9], "optB88-vdW": [-9.0, -5.2, -2.6], "RPBE": [-8.4, -4.8, -2.2], "range": [1.3, 1.0, 0.9], "range_without_RPBE": [0.7, 0.6, 0.5]}}, "from_the_gas": {"about": "Of an ideal gas that is trapped at every collision, and then either leaves or takes this step, on 15 sites a nm².", "collisions_per_site_and_s_at_10_Pa": [7400.0, 6700.0, 6200.0], "log10_chance_per_collision": {"rev-vdW-DF2": [-0.6, -1.0, -1.2], "r²SCAN+rVV10": [-0.1, -0.3, -0.6], "optB88-vdW": [-0.1, -0.4, -0.7], "RPBE": [-8.6, -7.7, -7.0], "range": [8.5, 7.4, 6.4], "range_without_RPBE": [0.5, 0.7, 0.6]}}}, "in_rev-vdW-DF2": {"apart": {"SiClF3*": "F to 1 Ti", "F*": "F to 1 Ti", "SiClF2*": "F to 1 Ti; Si to 3 Si and 2 Ti; Cl to 1 Ti"}, "along_the_path": {"before": {"eV_against_the_top_on_the_structures_mesh": -0.17, "parting_Si2–F3_Å": 1.6, "bonded": "F to 1 Ti"}, "top": {"eV_against_the_top_on_the_structures_mesh": 0.0, "parting_Si2–F3_Å": 1.65, "bonded": "F to 1 Ti (×2)"}, "after": {"eV_against_the_top_on_the_structures_mesh": -0.87, "parting_Si2–F3_Å": 1.9, "bonded": "F to 1 Ti (×2); Si to 1 Si and 2 Ti"}}, "at_the_top": {"bonds_to_the_slab_Å": {"F1–Ti(s)": [2.3], "F3–Ti(s)": [2.23]}, "own_bonds_Å": {"F1–Si2": 1.64, "Si2–F3": 1.65, "Si2–F4": 1.58, "Si2–Cl5": 2.02}, "bader_charge_e": -0.23, "bader_charges_e": {"F1": -0.89, "Si2": 3.12, "F3": -0.9, "F4": -0.83, "Cl5": -0.72}, "work_function_eV": {"clean": 4.38, "with_it": 4.34}, "d_band_centre_of_the_bonded_atoms_when_clean_eV": 0.95, "largest_move_of_a_slab_atom_Å": 0.08, "wavenumbers_cm-1": "146i 23 42 59 68 142 195 212 239 291 384 515 653 796 899", "structure_Å": "F1 0.00 0.00 2.03; Si2 1.29 0.81 2.63; F3 2.38 1.93 2.09; F4 0.55 1.70 3.70; Cl5 2.45 -0.61 3.48; Ti(s) -0.61 -0.88 -0.01; Ti(s) 2.99 2.33 -0.01"}}, "notes": ["SiClF3* is taken as it lands from the gas, with no full bond from its Si to the slab. A form with one may be much lower, and may be the one in which it lands on another face."], "run_times": ["a search for a fragment's poses with the learned potential PET-MAD (77 atoms): 301 s on 16 vCPUs (AMD EPYC).", "a search for a step's saddles with the learned potential PET-MAD, 2 runs (77 atoms): 1,291 to 1,727 s each on 16 vCPUs (AMD EPYC, Intel Xeon).", "rev-vdW-DF2 search for a saddle and its ends in our DFT code, with the learned potential PET-MAD choosing the steps, 3 runs (77 atoms): 484 to 1,005 s each on 16 vCPUs (Intel Xeon).", "rev-vdW-DF2 relaxation of a slab in our DFT code (72 atoms): 31 s on 16 vCPUs (AMD EPYC).", "rev-vdW-DF2 single point on a slab in our DFT code, with a search for lower electronic states, 3 runs (72 to 77 atoms): 14 to 344 s each on 16 vCPUs (AMD EPYC).", "r²SCAN+rVV10 single point on a slab in our DFT code, with a search for lower electronic states, 2 runs (72 to 77 atoms): 104 to 203 s each on 16 vCPUs (AMD EPYC, Intel Xeon).", "optB88-vdW single point on a slab in our DFT code, with a search for lower electronic states, 2 runs (72 to 77 atoms): 31 to 119 s each on 16 vCPUs (AMD EPYC, Intel Xeon).", "RPBE single point on a slab in our DFT code, with a search for lower electronic states, 2 runs (72 to 77 atoms): 40 to 45 s each on 16 vCPUs (Intel Xeon).", "searches for saddles and their ends with a learned potential, and not DFT (77 atoms): 22 s on one shared H100.", "rev-vdW-DF2 force constants of an adsorbate by finite differences in our DFT code (77 atoms): 251 s on 16 vCPUs (AMD EPYC)."]}